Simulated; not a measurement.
{"formula": "Sc3P", "space_group": "Cmcm", "property": "orbital make-up of the electronic states", "method": {"name": "r²SCAN, with Löwdin's projections of the states", "program": "our DFT code", "known_error": "In our tests on 61 crystals, our DFT code and VASP agreed within 0.05 eV on a centre and 1 point on a share nine times in ten, but another choice of orbitals often changes a share by 10 to 60% of itself, and typically moves a centre by 0.1 eV, or by 0.3 for an early metal's d and 0.7 for a metal's p."}, "notes": ["Our DFT code projects the states on free atoms' orbitals, made orthogonal by Löwdin's method, and our own script averages over energy, so counts and shares are approximate.", "A shell's centre is the mean energy of the middle 80% of its filled states, over all its element's atoms, and its marks are the means around their 10% and 90% points. Its count includes its share of the bonds, so a formally empty shell has one too.", "Energies are from the Fermi level, and states are counted down to −17 eV. A shell may have gaps between its marks, so its centre is a mean and needn't be a level. Weight in a distant band can pull a mark far out, and the centre too.", "Densities of states are of both spins, and are converged to about 5%, except beside narrow peaks and in dips. Those at the Fermi level are averaged over about 0.1 eV, so beside a steep edge they take in its tail.", "The rest of the states lies in shells that aren't named, such as most elements' outer s, or in no orbital, as between the atoms. Most metals' empty p shells aren't projected on, so their neighbours' counts and shares take in part of that weight.", "The d shell of Sc is wide enough to take in part of the neighbours' states, so its weight in the filled states and at the Fermi level can be too high."], "caution": "The crystal's structure or ground state is in some doubt; see the notes after the results.", "structure": {"cell": {"a": 3.662, "b": 10.908, "c": 8.221}, "sites": [["Sc", "4c", 0, 0.0684, 0.25], ["Sc", "8f", 0, 0.3593, 0.0547], ["P", "4c", 0, 0.7529, 0.25]], "relaxed_in": "r²SCAN", "starting_structure": "a calculated one from the Alexandria database"}, "values": {"filled_shells": {"Sc 3d": {"electrons_per_atom": 1.9, "centre_eV": -1.43, "lower_mark_eV": -4.9, "upper_mark_eV": -0.2}, "P 3p": {"electrons_per_atom": 4.1, "centre_eV": -3.8, "lower_mark_eV": -5.0, "upper_mark_eV": -2.1}}, "states_at_the_fermi_level_per_eV_per_atom": 0.74, "mean_states_per_eV_per_atom_in_ranges_from_the_fermi_level": {"−1.5 to 0 eV": 0.84, "−0.3 to 0 eV": 0.71, "0 to 0.3 eV": 0.76, "0 to 1.5 eV": 0.99}, "shares_at_the_fermi_level_percent": {"Sc 3d": 86, "P 3p": 3, "the rest": 12}, "states_at_the_fermi_level_per_eV_per_atom_of_its_element": {"Sc 3d": 0.84, "P 3p": 0.078}}, "ground_state": {"method": "r²SCAN", "program": "our DFT code", "energy_above_hull_meV_per_atom": 0, "magnetic_order": "antiferromagnetic"}, "notes_on_the_results": {"notes": ["Within 1.5 eV of the Fermi level the density of states, per eV and atom and averaged over about 0.1 eV, is highest (1.22) at −0.90 eV. It stays above half of that from −1.13 to −0.38 eV. Within 1.5 eV of the Fermi level it is lowest (0.53) at −0.30 eV.", "The remaining notes are on the crystal's structure and ground state.", "DFT often gives a metal weak moments that the real one lacks, so this one's may not be real."]}, "run_times": {"this_property": ["Our DFT code, r²SCAN single point with density of states (16 atoms, 200 k-points, 864-point k-mesh for the density of states, spin-polarised): 2.2 min on 16 vCPUs (AMD EPYC)."]}}